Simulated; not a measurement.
{"formula": "Zn2SiS4", "space_group": "I-42m", "property": "relaxed structure and formation energy", "method": {"name": "r²SCAN", "program": "dft", "known_error": "On compounds other than oxides and halides in our tests, it missed measured formation enthalpies by 0.06 eV per atom and volumes by 1.6% on average. Its competing phases and elements may have used any of our builds. Put on one zero, their energies agreed within 0.13 meV per atom in nine of ten, but about one magnetic run in fifty ended in another state."}, "notes": ["A learned potential took the relaxation's first steps, and DFT finished it. No distortion of lower symmetry was looked for, except any that an order of spins or orbitals brings, so the crystal may be unstable against one.", "The hull is built from a list of measured and predicted phases of these elements, in the same method. Most of those were relaxed by a learned potential and then loosely by DFT, which in a few left the potential's cell as it was.", "The formation energy is relative to hcp Zn, diamond Si and orthorhombic S₈.", "The gap in r²SCAN is typically 20 to 30% too narrow, by our tests."], "structure": {"cell": {"a": 5.47, "c": 9.676}, "sites": [["Zn", "4d", 0, 0.5, 0.25], ["Si", "2a", 0, 0, 0], ["S", "8i", 0.2352, 0.2352, 0.1146]], "relaxed_in": "r²SCAN", "before_relaxation": {"source": "a calculated one, made by putting other elements into a structure from the Materials Project or the Crystallography Open Database and relaxing it with the learned potential PET-OMat", "space_group": "I-42m", "cell": {"a": 5.529, "c": 9.755}, "sites": [["Zn", "4d", 0, 0.5, 0.25], ["Si", "2a", 0, 0, 0], ["S", "8i", 0.2345, 0.2345, 0.1143]]}}, "values": {"formation_energy_eV_per_atom": -0.882, "energy_above_hull_meV_per_atom": 5, "cohesive_energy_eV_per_atom": 3.66, "band_gap_eV": 3.43, "gap_is_direct": false, "least_direct_gap_eV": 3.73, "density_g_per_cm3": 3.29, "volume_Å3_per_atom": 20.68, "magnetic_order": "none", "dimensions_of_bonding": 3, "is_polar": false, "nearest_neighbours_Å": {"Si–S": 2.13, "Zn–S": 2.34}, "neighbours": {"Zn": "4 S at 2.34 Å [ZnS₄ tetrahedron]", "Si": "4 S at 2.13 Å [SiS₄ tetrahedron, angles 106 to 117°]", "S": "1 Si at 2.13 Å and 2 Zn at 2.34 Å"}, "shortest_distances_of_other_pairs_Å": {"Zn–Si": 3.65, "Zn–Zn": 3.87}, "lowest_mixture_of_other_formulas": [{"formula": "ZnS", "space_group": "F-43m", "share_of_atoms": 0.571, "formation_energy_eV_per_atom": -0.982, "structure_is_from": "the Materials Project"}, {"formula": "SiS2", "space_group": "Ibam", "share_of_atoms": 0.429, "formation_energy_eV_per_atom": -0.759, "structure_is_from": "the Materials Project"}], "energy_above_that_mixture_meV_per_atom": 5}, "notes_on_the_results": {"notes": ["Through its 4 S, Zn shares corners with 4 Zn (Zn–S–Zn 112°) and 4 Si. Through its 4 S, Si shares corners with 8 Zn.", "Learned potentials relaxed some other structures of this formula and put them higher, and DFT didn't calculate them. The nearest is in space group Pnma, and is estimated to lie about 130 meV per atom higher.", "The relaxed crystal is itself among the listed phases, one built by analogy.", "No moments survive from a start with parallel spins.", "The band gap is indirect, from the zone-boundary point k = (0.5, 0.5, 0) to Γ. The least direct gap lies at Γ. Here k is in the reciprocal axes of the conventional cell."]}, "run_times": {"relaxation_and_ground_state": ["The learned potential PET-MAD, first guess at the structure, which DFT may not use (7 atoms): 9 s on 4 vCPUs (Intel Xeon).", "r²SCAN single point, 2 runs (7 atoms): 5 s (245 k-points) and 11 s (75 k-points, spin-polarised) on 4 vCPUs.", "r²SCAN relaxation (7 atoms, 75 k-points, 5 steps): 29 s on 4 vCPUs (AMD EPYC 7R43).", "r²SCAN single point with band energies, 2 runs (7 atoms, 75 k-points): 6 s (bands at 7 k-points) and 13 s (bands at 62 k-points) on 4 vCPUs (Intel Xeon Platinum 8488C).", "Together these used 4.9 vCPU-minutes."]}}